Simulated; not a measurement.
{"formula": "FeB", "space_group": "Pnma", "property": "relaxed structure and ground state", "method": {"name": "r²SCAN+rVV10", "program": "dft", "in_general": "The crystal is relaxed with density functional theory in a plane-wave PAW code, using r²SCAN+rVV10, with spin. That is r²SCAN, a meta-GGA functional, with the nonlocal rVV10 term for dispersion forces. DFT starts from a learned potential's guess (PET-MAD or PET-OMat) where that lies near the starting structure, and from the starting structure too where the guess goes far. A few collinear magnetic orders are tried wherever a moment survives, and the relaxation keeps the starting symmetry unless such an order lowers it. All this is at 0 K, for perfectly ordered crystals, without zero-point energy, spin–orbit coupling or a Hubbard U.", "caveats": ["In our tests, without rVV10, r²SCAN made most magnetic metals' net moments too large, a few by over half. A weak moment can be several times too large, and even a large one may not be real.", "r²SCAN puts the magnetic metals Cr, Fe and Co too low in energy beside many of their compounds, so one that has been made can seem unstable, most of all where that element is among its competing phases. In our tests, the formation energies of CoSb, Co₂P, Zr₂Co, HfCo₂, FeGe, FeSi and Cr₃Si lay about 0.1 to 0.2 eV per atom above measured ones, but those of Pt's alloys with Cr or Fe (CrPt₃, FePt, FePt₃ and Fe₃Pt) lay about as far below."]}, "notes": ["r²SCAN puts the magnetic metals Cr, Fe and Co too low in energy beside many of their compounds, so one that has been made can seem unstable, most of all where that element is among its competing phases. In our tests, the formation energies of CoSb, Co₂P, Zr₂Co, HfCo₂, FeGe, FeSi and Cr₃Si lay about 0.1 to 0.2 eV per atom above measured ones, but those of Pt's alloys with Cr or Fe (CrPt₃, FePt, FePt₃ and Fe₃Pt) lay about as far below.", "In our tests, without rVV10, r²SCAN made most magnetic metals' net moments too large, a few by over half. A weak moment can be several times too large, and even a large one may not be real."], "values": {"volume_Å3_per_atom": 8.08, "density_g_per_cm3": 6.85, "formation_energy_eV_per_atom": -0.26, "cohesive_energy_eV_per_atom": 5.87, "band_gap_eV": 0.0, "magnetic_order": "antiferromagnetic", "net_spin_moment_μB_per_formula_unit": 0.0, "largest_atomic_spin_moment_μB": 2.17}, "structure": {"cell": {"a": 5.472, "b": 2.922, "c": 4.04}, "sites": [["Fe", "4c", 0.1804, 0.25, 0.1207], ["B", "4c", 0.0359, 0.25, 0.6162]], "relaxed_in": "r²SCAN+rVV10", "starting_structure": "a measured one from the Crystallography Open Database", "before_relaxation": {"space_group": "Pnma", "cell": {"a": 5.502, "b": 2.948, "c": 4.06}, "sites": [["Fe", "4c", 0.1771, 0.25, 0.1199], ["B", "4c", 0.0363, 0.25, 0.6141]]}}, "measured": ["Measured at 300 K: a = 5.502 Å, b = 2.948 Å and c = 4.060 Å (Bocarsly et al., Chemistry of Materials, 2019; COD 4003012). The relaxed volume is 1.9% smaller. In the measured cell, the relaxed fractional coordinates put every atom within 0.02 Å of its measured place."], "notes_on_the_results": {"notes": ["Relaxed FeB: space group Pnma, 8 atoms in the primitive cell, 8.08 Å³ per atom, 6.85 g/cm³", "Neighbours: Fe has 7 B at 2.13 to 2.19 Å and 10 Fe at 2.61 to 2.93 Å. B has 2 B at 1.78 Å (110° apart) and 7 Fe at 2.13 to 2.19 Å.", "Formation energy: −0.260 eV per atom, from ferromagnetic bcc Fe (space group Im-3m) and α-rhombohedral B (space group R-3m).", "Cohesive energy: 5.87 eV per atom, from free atoms. The elements' own are Fe 4.92, B 6.30. The calculated values leave out spin–orbit coupling, which lowers the cohesive energy of this crystal by 0.03 eV per atom, to 5.84. That estimate has only the changes in the elements' own cohesive energies.", "Magnetism: antiferromagnetic, with no net moment. Spins are parallel out to 2.61 Å, and opposed in half of the Fe–Fe pairs at 2.64 Å and in 1/4 at 2.93 Å. The moments within atomic spheres, whose radii are about 0.4 of each atom's shortest bond and so grow with it, are Fe ±2.17 and ±1.88; B ±0.06 and ±0.03 μB.", "This is the lowest state found from 21 collinear starts. On the structure relaxed from parallel spins, rougher runs with fewer k-points give the states these energies in meV per Fe, by the share of Fe–Fe pairs that are opposed: parallel, 0; this order (1/6 at 2.62 Å, none at 2.91 Å, half at 2.94 Å and half at 3.92 Å), +5.9; 1/3 at 2.62 Å, none at 2.91 Å, half at 2.94 Å and all at 3.92 Å, +28; 1/3 at 2.62 Å, none at 2.91 Å, all at 2.94 Å and all at 3.92 Å, +40; all at 2.62 Å, none at 2.91 Å, none at 2.94 Å and all at 3.92 Å, +108. With each relaxed and with the full k-points, this state lies 11.5 meV per Fe below parallel spins. The list leaves out further states, from +51 up.", "This order strains the crystal by up to 0.3% and shifts atoms by up to 0.04 Å, which is averaged out in the structure above.", "Band gap (r²SCAN+rVV10): none, so it is a metal. The density of states at the Fermi level, averaged over about 0.1 eV, is 0.43 per eV per atom."]}, "run_times": {"this_calculation": ["r²SCAN+rVV10 single point, 15 runs (8 atoms): from 4 s (490 k-points, light settings) to 38 s (504 k-points, spin-polarised, light settings) on 4 vCPUs, summing to 5.6 min.", "r²SCAN+rVV10 single point, 17 runs (spin-polarised): from 6 s (8 atoms, 420 k-points, light settings) to 34 s (16 atoms, 252 k-points, light settings) on 16 vCPUs, summing to 4.1 min.", "r²SCAN+rVV10 relaxation, 3 runs (spin-polarised): from 44 s (8 atoms, 630 k-points, 9 steps) to 77 s (16 atoms, 300 k-points, 8 steps) on 16 vCPUs (AMD EPYC), summing to 2.9 min.", "r²SCAN+rVV10 single point with band energies (16 atoms, 648 k-points, bands at 449 k-points, spin-polarised): 49 s on 16 vCPUs (AMD EPYC).", "Together these used 2.5 vCPU-hours."]}}